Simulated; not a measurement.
{"formula": "SrPdInGa", "space_group": "R3m", "property": "optical response and colour of a metal", "method": {"name": "r²SCAN", "program": "dft", "known_error": "In our tests on 21 metals, its reflectance near 633 nm missed the measured one by 4 percentage points in the median, but by 19 to 28 in copper, TiN and AuAl₂, and in an earlier test by 38 in VN."}, "notes": ["The spectrum is that of independent particles, without local fields or spin–orbit coupling. The free electrons' damping isn't calculated, but taken as 0.1 eV. The transitions between bands are smeared by 0.1 eV, and their lifetimes, which would smooth peaks and dips, are left out.", "A reflectance is a flat surface's at normal incidence, and the colour is that of its mirror reflection in daylight. They and ε are means over polarisations. The film is free-standing and has that mean ε, and the sunlight is AM1.5G. The sphere is far smaller than the wavelength, and a value for a range is a mean over photon energy. The dip is the lowest clear local minimum from 390 to 750 nm, and its place is only rough.", "The lowest plasmon is taken as the first energy at which ε₁ rises through zero with an ε₂ under 2, or under 5 if that zero is sharp. The strongest peak of energy loss can lie far higher."], "values": {"unscreened_plasma_energy_of_free_electrons_eV": 5.24, "least_unscreened_plasma_energy_over_polarisations_eV": 3.99, "polarisation_of_plasmon_and_onset": "across c", "lowest_plasmon_eV": 2.8, "interband_onset_eV": null, "width_of_clear_window_above_plasmon_eV": 0.0, "reflectance_percent": {"450 nm": 32, "550 nm": 56, "633 nm": 58, "650 nm": 60}, "permittivity_at_633_nm": {"ε1": -6.2, "ε2": 9.5}, "dip_in_reflectance": {"wavelength_nm": 430, "reflectance_percent": 23}, "interband_ε2": {"0.5 eV": 31, "0.75 eV": 25, "1 eV": 21, "1.25 eV": 16, "1.5 eV": 16, "2 eV": 9.0, "3 eV": 5.5, "5 eV": 4.7}, "plasmonic_quality_−ε1/ε2_at_633_nm": 0.65, "colour_CIELAB": {"L*": 79, "a*": -8, "b*": 22, "C*": 23}, "sunlight_absorbed_by_an_opaque_piece_percent": 40, "daylight_through_a_10_nm_film_percent": 46, "width_of_hyperbolic_range_eV": 0.0, "absorption_of_a_small_sphere_in_water_um2_per_um3": {"400 to 700 nm": 32, "700 to 1350 nm": 7.2}, "mean_interband_ε2_from_800_to_2500_nm": 20}, "structure": {"cell": {"a": 4.469, "c": 17.251}, "sites": [["Sr", "3a", 0, 0, 0], ["Pd", "3a", 0, 0, 0.1959], ["In", "3a", 0, 0, 0.799], ["Ga", "3a", 0, 0, 0.5451]], "relaxed_in": "r²SCAN", "starting_structure": "a calculated one from the Alexandria database"}, "ground_state": {"method": "r²SCAN", "program": "dft", "energy_above_hull_meV_per_atom": 92, "magnetic_order": "none"}, "notes_on_the_results": {"notes": ["The free electrons' plasma energy is 5.24 eV (5.8 across c and 4.0 along c). The plasmon is given for light polarised across c, where the crystal conducts best. With the transitions between bands, the lowest plasmon lies at 2.80 eV, where that polarisation's ε₁ rises through zero and ε₂, with the free electrons' part, is 3.0. With such a loss a zero counts only if its width is under a fifth of its energy, and this one's width is 0.30 eV. By axis, the lowest plasmons are: 2.80 eV across c and none under 8 eV (a zero at 2.38 eV is too damped) along c.", "Up to 8 eV, the mean ε₂ of the transitions between bands has a local peak of 9.6 at 3.8 eV. For light polarised across c, the ε₂ of the transitions between bands is already over 1 at 0.3 eV, the lowest energy that is looked at, so no onset is given. It is over 1 at the plasmon, so no clear window, in which it would stay under 1, opens there.", "At 633 nm, by axis, ε is −8.9 + 9.5i across c and −0.91 + 9.6i along c. Depending on the polarisation, it reflects 66% across c and 44% along c, a contrast of 22 points.", "Between 0.5 and 5 eV, a small sphere of it in water absorbs with its most prominent peak at 2.65 eV, where its cross-section for each volume is 66 μm² per μm³ and ε is −2.9 + 3.3i for the polarisation that absorbs most. By 5 eV that cross-section has risen further, to 96. The sphere's plasmon needs ε₁ near −3.5 and a small ε₂.", "From 5.23 eV to 6.31 eV, ε₁ is negative for one polarisation and positive for another, and that is the widest of several such stretches. But to count as hyperbolic it has to be larger in size than ε₂ in both, and no such range is 0.05 eV wide. Within that stretch it comes nearest at 5.52 eV, where ε is −1.3 + 3.3i across c and 1.1 + 4.0i along c."]}, "run_times": {"this_property": ["r²SCAN single point with independent-particle optics (4 atoms, 675 k-points, 67 bands, k·p interpolation between the k-points): 52 s on 4 vCPUs (AMD EPYC)."]}}